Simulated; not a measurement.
{"formula": "Rb2BiNpS4", "space_group": "P2/m", "property": "relaxed structure and formation energy", "method": {"name": "r²SCAN+rVV10", "program": "dft", "known_error": "On compounds of Pa to Cm in our tests, with or without rVV10, it missed over 50 measured formation enthalpies by 0.07 to 0.08 eV per atom and 147 volumes by 2.2% on average."}, "notes": ["A learned potential took the relaxation's first steps, and DFT finished it. No distortion of lower symmetry was looked for, except any that an order of spins or orbitals brings, so the crystal may be unstable against one.", "The values with spin–orbit coupling rest on a further run, with no atom moved and the spins started along c. All the others leave it out. With Pa to Cm we haven't tested the coupling's effect on the formation energy against measurement, and it can differ much between functionals and between programs.", "The hull is built from a list of measured and predicted phases of these elements, in the same method. Most of those were relaxed by a learned potential and then loosely by DFT, which in a few left the potential's cell as it was.", "In our tests the cohesive energies of Th to Cm missed by up to 1 eV per atom.", "Without spin–orbit coupling, which lowers free atoms of Tl, Pb, Bi and Po, the cohesive energy is too high.", "A label such as Rb1 counts that element's sites, in the structure's order.", "The formation energy is relative to bcc Rb, rhombohedral Bi, α-Np and orthorhombic S₈.", "Our list of phases has no other structure of this formula, so none was compared.", "A partly filled 5f shell has several states in r²SCAN, and a calculation can end in one that is up to 0.1 eV per atom above the lowest, with another gap and another ranking of the magnetic orders.", "The moments on neptunium are the spins alone, without the orbital moment, which opposes the spin and is usually as large or larger. The real moments on neptunium, and their order, may be quite different, or they may vanish.", "Neptunium has no stable isotope, so this crystal is radioactive.", "Its two gaps alone don't show whether spin–orbit coupling has inverted the bands.", "With spin–orbit coupling a gap in r²SCAN+rVV10 is usually too narrow, unless the bands are inverted, so it needn't be nearer the real one than the gap without.", "r²SCAN+rVV10 can choose the wrong magnetic order, or give one to a crystal that really has none."], "structure": {"cell": {"a": 7.211, "b": 4.16, "c": 7.981, "beta": 107.41}, "sites": [["Rb", "1a", 0, 0, 0], ["Rb", "1e", 0.5, 0.5, 0], ["Bi", "1f", 0, 0.5, 0.5], ["Np", "1g", 0.5, 0, 0.5], ["S", "2m", 0.2357, 0, 0.701], ["S", "2n", 0.269, 0.5, 0.3003]], "relaxed_in": "r²SCAN+rVV10", "before_relaxation": {"source": "a calculated one from the Alexandria database", "space_group": "P2/m", "cell": {"a": 7.262, "b": 4.189, "c": 8.04, "beta": 107.49}, "sites": [["Rb", "1a", 0, 0, 0], ["Rb", "1e", 0.5, 0.5, 0], ["Bi", "1f", 0, 0.5, 0.5], ["Np", "1g", 0.5, 0, 0.5], ["S", "2m", 0.2387, 0, 0.6982], ["S", "2n", 0.277, 0.5, 0.3066]]}}, "values": {"formation_energy_eV_per_atom": -1.431, "energy_above_hull_meV_per_atom": 0, "cohesive_energy_eV_per_atom": 4.11, "band_gap_eV": 0.91, "gap_is_direct": false, "least_direct_gap_eV": 0.94, "density_g_per_cm3": 5.42, "volume_Å3_per_atom": 28.56, "magnetic_order": "antiferromagnetic", "kind_of_order_is_decided_in_this_method": true, "net_moment_μB_per_formula_unit": 0.0, "formation_energy_with_spin_orbit_eV_per_atom": -1.363, "band_gap_with_spin_orbit_eV": 0.36, "dimensions_of_bonding": 3, "is_polar": false, "nearest_neighbours_Å": {"Np–S": 2.83, "Bi–S": 2.86, "Rb–S": 3.3}, "neighbours": {"Rb1": "6 S at 3.32 Å [RbS₆ octahedron, angles 77 to 103°]", "Rb2": "6 S (2 at 3.30 and 4 at 3.31 Å) [RbS₆ octahedron, angles 77 to 103°]", "Bi": "6 S at 2.86 Å [BiS₆ octahedron, angles 86 to 94°]", "Np": "6 S (2 at 2.83 and 4 at 2.84 Å) [NpS₆ octahedron, angles 86 to 94°]", "S1": "1 Np at 2.83 Å, 2 Bi at 2.86 Å and 3 Rb (2 at 3.31 and 1 at 3.32 Å)", "S2": "2 Np at 2.84 Å, 1 Bi at 2.86 Å and 3 Rb (1 at 3.30 and 2 at 3.32 Å)"}, "lowest_mixture_of_other_formulas": [{"formula": "RbBiS2", "space_group": "R-3m", "share_of_atoms": 0.5, "formation_energy_eV_per_atom": -0.934, "structure_is_from": "the Materials Project"}, {"formula": "RbNpS2", "space_group": "R-3m", "share_of_atoms": 0.5, "formation_energy_eV_per_atom": -1.922, "structure_is_from": "Alexandria"}], "energy_above_that_mixture_meV_per_atom": -3}, "notes_on_the_results": {"notes": ["Through its 6 S, Bi shares edges with 2 Bi and 4 Np. Through its 6 S, Np shares edges with 4 Bi and 2 Np. That count leaves out Rb.", "Its gap is called direct or indirect in the zone of the magnetic cell, which is twice as large as the crystal's primitive cell and folds its bands. r²SCAN puts the filled 5f levels of neptunium too high and the empty ones too low, so the real gap may be much wider than r²SCAN's."]}, "run_times": {"relaxation_and_ground_state": ["The learned potential PET-OMat, first guess at the structure, which DFT may not use (8 atoms): 10 s on 4 vCPUs (Intel Xeon).", "r²SCAN+rVV10 single point, 5 runs (8 atoms, spin-polarised): from 39 s (80 k-points, light settings) to 90 s (48 k-points) on 4 vCPUs (Intel Xeon), summing to 4.2 min.", "r²SCAN+rVV10 single point, 12 runs (spin-polarised): from 16 s (16 atoms, 48 k-points, light settings) to 72 s (32 atoms, 24 k-points, light settings) on 16 vCPUs, summing to 8.4 min.", "r²SCAN+rVV10 relaxation (8 atoms, 80 k-points, spin-polarised, 5 steps): 1.9 min on 16 vCPUs (Intel Xeon).", "r²SCAN+rVV10 single point with band energies, 3 runs (16 atoms, spin-polarised): from 51 s (30 k-points, bands at 12 k-points) to 1.9 min (84 k-points, bands at 112 k-points) on 16 vCPUs (Intel Xeon), summing to 4.5 min.", "r²SCAN+rVV10+SOC single point with band energies, 2 runs (16 atoms, 30 k-points): 4.7 min (bands at 12 k-points) and 9.7 min (with a search for the band edges over many further k-points) on 16 vCPUs.", "Together these used 8.1 vCPU-hours."]}}